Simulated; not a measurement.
{"formula": "LaAsO4", "space_group": "I4_1/a", "property": "Bader charges", "method": {"name": "r²SCAN, with Bader's analysis of the density", "program": "our DFT code", "known_error": "In our tests on over 100 crystals, our DFT code's and VASP's mean charges of an element differed by 0.01 e in the median, and by about 0.3 e at most, in perchlorates, where our DFT code's match a calculation with all the electrons."}, "notes": ["A Bader charge is not an oxidation state: in a salt it's usually smaller, and in an alloy it also counts how the atoms share the space.", "Our own script averages the atoms' charges, and gives any maximum of the density on a bond between two like atoms of a non-metal or metalloid to those atoms.", "The remaining notes are on the crystal's structure and ground state.", "A real form can lie above another if it is made at high pressure or temperature. DFT can also misrank two forms, as r²SCAN puts rutile above anatase, and hcp Co above bcc.", "The gap in r²SCAN is typically 20 to 30% too narrow, by our tests."], "caution": "The crystal's structure or ground state is in some doubt; see the notes after the results.", "structure": {"origin_choice": 2, "cell": {"a": 5.189, "c": 11.883}, "sites": [["La", "4a", 0, 0.25, 0.125], ["As", "4b", 0, 0.25, 0.625], ["O", "16f", 0.1289, 0.0059, 0.7014]], "relaxed_in": "r²SCAN", "starting_structure": "a calculated one from the Materials Project"}, "values": {"mean_charges_e": {"La": 2.3, "As": 2.85, "O": -1.29}, "mean_basin_volumes_Å3": {"La": 17.7, "As": 7.1, "O": 13.8}}, "ground_state": {"method": "r²SCAN", "program": "our DFT code", "energy_above_hull_meV_per_atom": 8, "magnetic_order": "none"}, "notes_on_the_results": {"notes": ["The remaining notes are on the crystal's structure and ground state.", "The crystal lies 8 meV per atom above another structure of this formula, one from the Materials Project in space group P2_1/c."]}, "run_times": {"this_property": ["Our DFT code, r²SCAN single point with Bader charges (12 atoms, 245 k-points): 7 s on 4 vCPUs (AMD EPYC)."]}}